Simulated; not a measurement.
{"formula": "Li4BeBr6", "space_group": "Cc", "property": "effective masses", "method": {"name": "r²SCAN+rVV10 without spin–orbit coupling or phonons, as the bare bands' conductivity masses, averaged over each edge's carriers at 300 K", "program": "The DFT code and BoltzTraP2 26.3.1", "known_error": "In our tests against HSE06 with spin–orbit coupling, r²SCAN's mean masses were 8% off for the electrons of 12 semiconductors and 13% off for the holes of nine, which were mostly too light."}, "notes": ["A carrier's mass is the harmonic mean over directions.", "The distance to the next band is the least at one k-point, among the states within 0.1 eV of the edge.", "The remaining notes are on the crystal's structure and ground state.", "The gap of a halide in r²SCAN+rVV10 is typically 25 to 35% too narrow, by our tests."], "structure": {"cell": {"a": 12.526, "b": 7.189, "c": 12.523, "beta": 110.11}, "sites": [["Li", "4a", 0, 0.0732, 0], ["Li", "4a", 0.1393, 0.2861, 0.3452], ["Li", "4a", 0.3269, 0.3899, 0.6952], ["Li", "4a", 0.35, 0.1069, 0.0075], ["Be", "4a", 0.0761, 0.2331, 0.7588], ["Br", "4a", 0.1271, 0.4784, 0.6863], ["Br", "4a", 0.14, 0.015, 0.2035], ["Br", "4a", 0.1465, 0.2548, 0.9427], ["Br", "4a", 0.3278, 0.2459, 0.5098], ["Br", "4a", 0.392, 0.2679, 0.2023], ["Br", "4a", 0.4542, 0.2685, 0.8878]], "relaxed_in": "r²SCAN+rVV10", "starting_structure": "a calculated one from the Alexandria database"}, "values": {"electron_mass_mₑ": 0.42, "electron_masses_by_direction_mₑ": {"at 6° from c": 0.41, "across that direction": 0.42}, "electron_density_of_states_mass_mₑ": 0.41, "effective_density_of_conduction_states_at_300_K_per_cm3": 6.6e+18, "conduction_bottom_at": "Γ", "distance_to_the_next_conduction_band_eV": 0.8, "hole_mass_mₑ": 2.0, "hole_masses_by_direction_mₑ": {"at 2° from a": 0.99, "along b": 2.5, "at 2° from the normal to the ab plane": 12}, "hole_density_of_states_mass_mₑ": 2.7, "effective_density_of_valence_states_at_300_K_per_cm3": 1.1e+20, "valence_top_at": "Γ", "distance_to_the_next_valence_band_eV": 0.0}, "ground_state": {"method": "r²SCAN+rVV10", "program": "dft", "energy_above_hull_meV_per_atom": 16, "magnetic_order": "none"}, "run_times": {"this_property": ["r²SCAN+rVV10 single point with band energies, 6 runs (22 atoms, 24 k-points): from 6 s (bands at 34 k-points) to 58 s (bands at 320 k-points) on 16 vCPUs, summing to 2.5 min.", "BoltzTraP2, band interpolation and Boltzmann transport (22 atoms, 10 bands, 591 irreducible k-points): 15 s on 4 vCPUs (AMD EPYC).", "Together these used 42 vCPU-minutes."]}}